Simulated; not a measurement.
{"formula": "NiIrS4", "space_group": "P2_1/c", "property": "Bader charges", "method": {"name": "r²SCAN, with Bader's analysis of the density", "program": "our DFT code", "known_error": "In our tests on over 100 crystals, our DFT code's and VASP's mean charges of an element differed by 0.01 e in the median, and by about 0.3 e at most, in perchlorates, where our DFT code's match a calculation with all the electrons."}, "notes": ["Sites are numbered by element in the order of the structure's list, and are given only where an element's atoms differ by 0.05 e or more.", "A Bader charge is not an oxidation state: in a salt it's usually smaller, and in an alloy it also counts how the atoms share the space.", "Our own script averages the atoms' charges, and gives any maximum of the density on a bond between two like atoms of a non-metal or metalloid to those atoms.", "Electrons between the atoms, as in an electride, count as an atom's unless the density has a maximum there.", "The values leave out spin–orbit coupling.", "The remaining notes are on the crystal's structure and ground state.", "r²SCAN can give a metal moments that are too large, or that the real one lacks, and can choose the wrong order."], "caution": "The crystal's structure or ground state is in some doubt; see the notes after the results.", "values": {"mean_charges_e": {"Ni": 0.79, "Ir": 0.62, "S": -0.35}, "charges_of_unlike_sites_e": {"S1": -0.3, "S2": -0.4}, "mean_basin_volumes_Å3": {"Ni": 10.3, "Ir": 15.2, "S": 16.8}}, "structure": {"cell": {"a": 5.647, "b": 5.706, "c": 5.761, "beta": 88.29}, "sites": [["Ni", "2a", 0, 0, 0], ["Ir", "2d", 0.5, 0, 0.5], ["S", "4e", 0.1127, 0.1086, 0.396], ["S", "4e", 0.3742, 0.6283, 0.3695]], "relaxed_in": "r²SCAN", "starting_structure": "a calculated one from the Alexandria database"}, "ground_state": {"method": "r²SCAN", "program": "our DFT code", "energy_above_hull_meV_per_atom": 73, "magnetic_order": "antiferromagnetic"}, "notes_on_the_results": {"notes": ["The remaining notes are on the crystal's structure and ground state.", "The ground state's bands, in r²SCAN, touch or overlap only slightly, and that functional can close a real gap."]}, "run_times": {"this_property": ["Our DFT code, r²SCAN single point with Bader charges (24 atoms, 240 k-points, spin-polarised): 1.8 min on 16 vCPUs (AMD EPYC)."]}}